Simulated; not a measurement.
{"formula": "Np2ClF6", "space_group": "Immm", "property": "relaxed structure and formation energy", "method": {"name": "r²SCAN", "program": "dft", "known_error": "On compounds of Pa to Cm in our tests, with or without rVV10, it missed over 50 measured formation enthalpies by 0.07 to 0.08 eV per atom and 147 volumes by 2.2% on average."}, "notes": ["A learned potential took the relaxation's first steps, and DFT finished it. No distortion of lower symmetry was looked for, except any that an order of spins or orbitals brings, so the crystal may be unstable against one.", "The values with spin–orbit coupling rest on a further run, with no atom moved and the spins started along c. All the others leave it out. With Pa to Cm we haven't tested the coupling's effect on the formation energy against measurement, and it can differ much between functionals and between programs.", "The hull is built from a list of measured and predicted phases of these elements, in the same method. Most of those were relaxed by a learned potential and then loosely by DFT, which in a few left the potential's cell as it was.", "In our tests the cohesive energies of Th to Cm missed by up to 1 eV per atom.", "A label such as F1 counts that element's sites, in the structure's order.", "The formation energy is relative to α-Np, Cl₂ molecules and F₂ molecules.", "Our list of phases has no other structure of this formula, so none was compared.", "A partly filled 5f shell has several states in r²SCAN, and a calculation can end in one that is up to 0.1 eV per atom above the lowest, with another gap and another ranking of the magnetic orders.", "The moments on neptunium are the spins alone, without the orbital moment, which opposes the spin and is usually as large or larger. The real moments on neptunium, and their order, may be quite different, or they may vanish.", "Neptunium has no stable isotope, so this crystal is radioactive.", "r²SCAN can give a metal moments that are too large, or that the real one lacks, and can choose the wrong order."], "caution": "Some of these results are doubtful; see the notes after them.", "structure": {"cell": {"a": 4.135, "b": 7.238, "c": 9.338}, "sites": [["Np", "4i", 0, 0, 0.293], ["Cl", "2a", 0, 0, 0], ["F", "4h", 0, 0.1689, 0.5], ["F", "8l", 0, 0.3331, 0.2164]], "relaxed_in": "r²SCAN", "before_relaxation": {"source": "a calculated one from the Alexandria database", "space_group": "Immm", "cell": {"a": 4.144, "b": 7.371, "c": 9.327}, "sites": [["Np", "4i", 0, 0, 0.2906], ["Cl", "2a", 0, 0, 0], ["F", "4h", 0, 0.1634, 0.5], ["F", "8l", 0, 0.3344, 0.2189]]}}, "values": {"formation_energy_eV_per_atom": -3.817, "energy_above_hull_meV_per_atom": 27, "cohesive_energy_eV_per_atom": 5.52, "band_gap_eV": 0.0, "states_at_fermi_level_per_eV_per_atom": 0.55, "unenhanced_sommerfeld_coefficient_mJ_per_K2_per_mol_of_atoms": 1.29, "density_g_per_cm3": 7.41, "volume_Å3_per_atom": 15.53, "magnetic_order": "ferromagnetic", "kind_of_order_is_decided_in_this_method": false, "net_moment_μB_per_formula_unit": 7.0, "formation_energy_with_spin_orbit_eV_per_atom": -3.777, "band_gap_with_spin_orbit_eV": 0.0, "states_at_fermi_level_with_spin_orbit_per_eV_per_atom": 0.7, "dimensions_of_bonding": 3, "is_polar": false, "nearest_neighbours_Å": {"Np–F": 2.29, "Np–Cl": 2.74}, "neighbours": {"Np": "8 F (2 at 2.29, 4 at 2.40 and 2 at 2.51 Å) and 1 Cl at 2.74 Å", "Cl": "2 Np at 2.74 Å (180° apart)", "F1": "2 Np at 2.29 Å (115° apart)", "F2": "3 Np (2 at 2.40 and 1 at 2.51 Å)"}, "shortest_distances_of_other_pairs_Å": {"Np–Np": 3.87}, "lowest_mixture_of_other_formulas": [{"formula": "NpF4", "space_group": "C2/c", "share_of_atoms": 0.556, "formation_energy_eV_per_atom": -4.0, "structure_is_from": "OQMD"}, {"formula": "NpF3", "space_group": "P6_3cm", "share_of_atoms": 0.296, "formation_energy_eV_per_atom": -4.219, "structure_is_by_analogy": true}, {"formula": "NpCl3", "space_group": "P6_3/m", "share_of_atoms": 0.148, "formation_energy_eV_per_atom": -2.504, "structure_is_from": "the Materials Project"}], "energy_above_that_mixture_meV_per_atom": 27}, "notes_on_the_results": {"notes": ["The states at the Fermi level are averaged over about 0.1 eV. Its bands overlap so little that this average may be what gives it most of them, so they and the Sommerfeld coefficient are only rough.", "Through its 1 Cl and 8 F, Np shares edges with 7 Np, and a corner with 1 Np.", "The magnetic order is undecided, since the lowest states are too close to rank with confidence.", "A distortion to a lower symmetry strains the crystal by up to 2.5% and shifts atoms by up to 0.09 Å, which is averaged out in the structure that is given. Before that averaging, Np has 8 F at 2.26 to 2.53 Å.", "Any gap is under 0.05 eV, as the valence and conduction bands touch or nearly do. They are at most 0.04 eV apart. r²SCAN puts the filled 5f levels of neptunium too high and the empty ones too low, which can close a gap, and then makes its magnetic order unreliable. Such salts are usually insulators, so the real crystal may well have a gap.", "Spin–orbit coupling's change in the states at the Fermi level is so large that it may come from a sharp peak in the density of states, and is then unreliable."]}, "run_times": {"relaxation_and_ground_state": ["The learned potential PET-OMat, first guess at the structure, which DFT may not use (9 atoms): 11 s on 4 vCPUs (AMD EPYC).", "r²SCAN single point, 10 runs (spin-polarised): from 18 s (9 atoms, 72 k-points) to 2.4 min (9 atoms, 135 k-points, light settings) on 4 vCPUs, summing to 11 min.", "r²SCAN single point, 12 runs (spin-polarised): from 11 s (18 atoms, 72 k-points, light settings) to 3.2 min (18 atoms, 384 k-points) on 16 vCPUs, summing to 10 min.", "r²SCAN relaxation, 2 runs (spin-polarised): 48 s (9 atoms, 144 k-points, 7 steps) and 2.0 min (18 atoms, 150 k-points, 8 steps) on 16 vCPUs.", "r²SCAN single point with band energies, 2 runs (9 atoms, 672 k-points, spin-polarised): 73 s (bands at 420 k-points) and 87 s (bands at 20 k-points) on 16 vCPUs (Intel Xeon).", "r²SCAN single point with density of states (9 atoms, 135 k-points, 1,080-point k-mesh for the density of states, spin-polarised): 71 s on 16 vCPUs (Intel Xeon).", "r²SCAN+SOC single point with density of states (9 atoms, 135 k-points, 1,080-point k-mesh for the density of states): 3.5 min on 16 vCPUs (Intel Xeon).", "Together these used 6.1 vCPU-hours."]}}